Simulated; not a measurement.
{"film": "amorphous Ga–Zn oxide (Ga:Zn = 5:1)", "defect": "an oxygen vacancy", "method": "Plane-wave PAW DFT in VASP 6.6.1, with the potentials In_d, Ga_d_GW, Zn, O and H, at 450 eV, in a periodic amorphous cell of about 72 metal atoms, made self-consistent at the one k-point (¼, ¼, ¼). Each run begins with a rough one in PBEsol, which in a charged cell gives a BRMIX warning, as it starts from neutral atoms. Every run is a single point at a structure that r²SCAN relaxed in our DFT code, in a cell that a learned potential had quenched. A defect's structure is a minimum from a search about one site. It needn't be the lowest there, nor its charge the stable one. The cell has one defect for about 100 O, and a uniform background cancels any charge. Its O are matched to the perfect film's by the least movement, which also names any vacant site, and a distance from the defect is from the nearest of that site and its H. The O K edge is the absorption of X-rays by one O's 1s electron, in the dipole approximation, as the mean of three polarisations. The cell is made self-consistent, without spin, with a whole 1s electron or half of one taken from that O and from the cell, in the meta-GGA r²SCAN or LAK. With that density held, the empty levels are found at four special k-points. A line's energy is its level, plus the cost in total energy of the whole hole in the same functional, plus one constant for each method, which puts crystalline ZnO's highest peak at 537.6 eV, the median of seven published spectra, which span 1.1 eV. Lines are Gaussians, 1 eV wide at half height, and there are no vibrations or excitations of a second electron. Everything is for 528 to 548 eV. The edge is where the cross-section first reaches 0.25 Mb, the mean energy is weighted by it, and a peak is a maximum that stands out by 3% of the highest. An initial-state shift is the depth of r²SCAN's 1s level with no hole, less the mean in the perfect cell. For that, the levels of the half of the atoms that lie furthest from the defect are aligned with the perfect cell's. The O is the hydroxyl's, or at a vacancy the one within 4 Å whose level the vacancy changes most, up or down. It's compared with the O at the same site of the perfect film. A film's spectrum would be the mean over all its O. In, Ga and Zn count as bonded to O within 2.65, 2.35 and 2.5 Å, and to H within 2.45, 2.2 and 2.25, and H to O within 1.3. Sites with no such form, which can be most of them, give no value. Two sites that lead to one form count once, and a quantity is over those that have it in all its methods.", "film's_making": "The film is modelled by 8 cubic, periodic and stoichiometric cells of 174 atoms, with no surface and no hydrogen of their own. A learned potential cooled each from a melt, at 10 K/ps from 1,900 to 700 K, at no pressure. r²SCAN relaxed the cells to zero pressure, though a cube keeps a shear stress of about 1 GPa, and aged them: it put a vacancy (neutral, and +2) or a proton at each O, or a hydride beside each metal atom, relaxed, undid that and relaxed again, and kept any form that was over 0.04 eV lower with no O–O or metal–metal bond. A wider search can still find lower ones. A sputtered or ALD film isn't made so, and its structure may differ.", "known_errors": "At three sites in r²SCAN with a whole hole, a 3×3×3 mesh in place of the four k-points changed the cross-section by 1% on average, and moved the edge and peaks by at most 0.1 eV, though a faint peak can come or go. No larger cell was tried, and no second code has repeated a spectrum.", "lab_check": "Six measured peaks of crystalline β-Ga₂O₃, In₂O₃ and Mg(OH)₂ were compared with our nearest ones. On the scale that we had fixed beforehand, from the highest peaks of ZnO and MgO, r²SCAN's with a whole hole were 1.0 eV off on average, or 30% of the peaks' spacing, which misses our bar of 15%. That matched different peaks of MgO, so after seeing the spectra we set the scale here on ZnO alone. On it the miss is 0.5 eV (15%) with a whole hole in either functional, which is no fresh test. Half a hole does as well on the oxides, but gives no separate first peak in the hydroxide. The heights weren't checked, and we found no measured spectrum of a film like these or of a defect.", "summary_of": "O K edges", "density_g/cm³": 5.2, "cells": 8, "the change from the perfect film in the edge of the most changed O within 4 Å at charge +2, in eV": {"values": 35, "how_many_of_those_are_of_a_form_that": {"leaves a lasting rearrangement of the film": 16, "lies over another that a wider search found at its site": 9}, "mean": {"r²SCAN, whole hole": 0.04, "r²SCAN, half a hole": -0.01, "LAK, whole hole": -0.03}, "standard_deviation": {"r²SCAN, whole hole": 0.56, "r²SCAN, half a hole": 0.5, "LAK, whole hole": 0.57}, "least": {"r²SCAN, whole hole": -1.4, "r²SCAN, half a hole": -1.02, "LAK, whole hole": -1.44}, "most": {"r²SCAN, whole hole": 1.15, "r²SCAN, half a hole": 0.85, "LAK, whole hole": 1.07}, "mean_by_the_atom's_neighbours,_or_for_a_hydroxyl's_H_by_its_O's": {"Ga2Zn (6 values)": {"r²SCAN, whole hole": -0.08, "r²SCAN, half a hole": -0.15, "LAK, whole hole": -0.14}, "Ga3 (20 values)": {"r²SCAN, whole hole": 0.2, "r²SCAN, half a hole": 0.15, "LAK, whole hole": 0.15}, "Ga3Zn (5 values)": {"r²SCAN, whole hole": 0.1, "r²SCAN, half a hole": -0.02, "LAK, whole hole": 0.02}}}, "the change from the perfect film in the edge of the most changed O within 4 Å at charge 0, in eV": {"values": 32, "how_many_of_those_are_of_a_form_that": {"leaves a lasting rearrangement of the film": 5}, "mean": {"r²SCAN, whole hole": -0.39, "r²SCAN, half a hole": -0.47, "LAK, whole hole": -0.39}, "standard_deviation": {"r²SCAN, whole hole": 0.38, "r²SCAN, half a hole": 0.34, "LAK, whole hole": 0.38}, "least": {"r²SCAN, whole hole": -1.5, "r²SCAN, half a hole": -1.32, "LAK, whole hole": -1.48}, "most": {"r²SCAN, whole hole": 0.26, "r²SCAN, half a hole": 0.09, "LAK, whole hole": 0.27}, "mean_by_the_atom's_neighbours,_or_for_a_hydroxyl's_H_by_its_O's": {"Ga2 (3 values)": {"r²SCAN, whole hole": -1.13, "r²SCAN, half a hole": -1.09, "LAK, whole hole": -1.11}, "Ga2Zn (14 values)": {"r²SCAN, whole hole": -0.37, "r²SCAN, half a hole": -0.46, "LAK, whole hole": -0.38}, "Ga3 (7 values)": {"r²SCAN, whole hole": -0.3, "r²SCAN, half a hole": -0.43, "LAK, whole hole": -0.32}, "Ga3Zn (3 values)": {"r²SCAN, whole hole": -0.2, "r²SCAN, half a hole": -0.35, "LAK, whole hole": -0.2}}}, "the change from the perfect film in the mean energy of the most changed O within 4 Å at charge +2, in eV": {"values": 35, "how_many_of_those_are_of_a_form_that": {"leaves a lasting rearrangement of the film": 16, "lies over another that a wider search found at its site": 9}, "mean": {"r²SCAN, whole hole": -0.11, "r²SCAN, half a hole": -0.13, "LAK, whole hole": -0.13}, "standard_deviation": {"r²SCAN, whole hole": 0.31, "r²SCAN, half a hole": 0.33, "LAK, whole hole": 0.32}, "least": {"r²SCAN, whole hole": -0.76, "r²SCAN, half a hole": -0.79, "LAK, whole hole": -0.8}, "most": {"r²SCAN, whole hole": 0.67, "r²SCAN, half a hole": 0.62, "LAK, whole hole": 0.68}, "mean_by_the_atom's_neighbours,_or_for_a_hydroxyl's_H_by_its_O's": {"Ga2Zn (6 values)": {"r²SCAN, whole hole": 0.01, "r²SCAN, half a hole": -0.02, "LAK, whole hole": -0.02}, "Ga3 (20 values)": {"r²SCAN, whole hole": -0.17, "r²SCAN, half a hole": -0.19, "LAK, whole hole": -0.18}, "Ga3Zn (5 values)": {"r²SCAN, whole hole": -0.07, "r²SCAN, half a hole": -0.06, "LAK, whole hole": -0.07}}}, "the change from the perfect film in the mean energy of the most changed O within 4 Å at charge 0, in eV": {"values": 32, "how_many_of_those_are_of_a_form_that": {"leaves a lasting rearrangement of the film": 5}, "mean": {"r²SCAN, whole hole": -0.08, "r²SCAN, half a hole": -0.16, "LAK, whole hole": -0.09}, "standard_deviation": {"r²SCAN, whole hole": 0.23, "r²SCAN, half a hole": 0.26, "LAK, whole hole": 0.23}, "least": {"r²SCAN, whole hole": -0.66, "r²SCAN, half a hole": -0.79, "LAK, whole hole": -0.68}, "most": {"r²SCAN, whole hole": 0.33, "r²SCAN, half a hole": 0.38, "LAK, whole hole": 0.34}, "mean_by_the_atom's_neighbours,_or_for_a_hydroxyl's_H_by_its_O's": {"Ga2 (3 values)": {"r²SCAN, whole hole": -0.39, "r²SCAN, half a hole": -0.56, "LAK, whole hole": -0.41}, "Ga2Zn (14 values)": {"r²SCAN, whole hole": -0.01, "r²SCAN, half a hole": -0.1, "LAK, whole hole": -0.01}, "Ga3 (7 values)": {"r²SCAN, whole hole": -0.06, "r²SCAN, half a hole": -0.13, "LAK, whole hole": -0.06}, "Ga3Zn (3 values)": {"r²SCAN, whole hole": -0.09, "r²SCAN, half a hole": -0.16, "LAK, whole hole": -0.09}}}, "the edge of the most changed O within 4 Å at charge +2, in eV": {"values": 35, "how_many_of_those_are_of_a_form_that": {"leaves a lasting rearrangement of the film": 16, "lies over another that a wider search found at its site": 9}, "mean": {"r²SCAN, whole hole": 532.65, "r²SCAN, half a hole": 532.72, "LAK, whole hole": 532.55}, "standard_deviation": {"r²SCAN, whole hole": 0.44, "r²SCAN, half a hole": 0.4, "LAK, whole hole": 0.46}, "least": {"r²SCAN, whole hole": 531.38, "r²SCAN, half a hole": 531.76, "LAK, whole hole": 531.34}, "most": {"r²SCAN, whole hole": 533.57, "r²SCAN, half a hole": 533.62, "LAK, whole hole": 533.53}, "mean_by_the_atom's_neighbours,_or_for_a_hydroxyl's_H_by_its_O's": {"Ga2Zn (6 values)": {"r²SCAN, whole hole": 532.57, "r²SCAN, half a hole": 532.67, "LAK, whole hole": 532.46}, "Ga3 (20 values)": {"r²SCAN, whole hole": 532.76, "r²SCAN, half a hole": 532.8, "LAK, whole hole": 532.67}, "Ga3Zn (5 values)": {"r²SCAN, whole hole": 532.7, "r²SCAN, half a hole": 532.7, "LAK, whole hole": 532.57}}}, "the edge of the most changed O within 4 Å at charge 0, in eV": {"values": 32, "how_many_of_those_are_of_a_form_that": {"leaves a lasting rearrangement of the film": 5}, "mean": {"r²SCAN, whole hole": 532.33, "r²SCAN, half a hole": 532.36, "LAK, whole hole": 532.27}, "standard_deviation": {"r²SCAN, whole hole": 0.45, "r²SCAN, half a hole": 0.47, "LAK, whole hole": 0.46}, "least": {"r²SCAN, whole hole": 531.49, "r²SCAN, half a hole": 531.56, "LAK, whole hole": 531.44}, "most": {"r²SCAN, whole hole": 533.25, "r²SCAN, half a hole": 533.38, "LAK, whole hole": 533.19}, "mean_by_the_atom's_neighbours,_or_for_a_hydroxyl's_H_by_its_O's": {"Ga2 (3 values)": {"r²SCAN, whole hole": 531.64, "r²SCAN, half a hole": 531.78, "LAK, whole hole": 531.6}, "Ga2Zn (14 values)": {"r²SCAN, whole hole": 532.35, "r²SCAN, half a hole": 532.36, "LAK, whole hole": 532.29}, "Ga3 (7 values)": {"r²SCAN, whole hole": 532.58, "r²SCAN, half a hole": 532.62, "LAK, whole hole": 532.52}, "Ga3Zn (3 values)": {"r²SCAN, whole hole": 532.5, "r²SCAN, half a hole": 532.4, "LAK, whole hole": 532.45}}}, "the mean energy of the most changed O within 4 Å at charge +2, in eV": {"values": 35, "how_many_of_those_are_of_a_form_that": {"leaves a lasting rearrangement of the film": 16, "lies over another that a wider search found at its site": 9}, "mean": {"r²SCAN, whole hole": 538.65, "r²SCAN, half a hole": 539.07, "LAK, whole hole": 538.61}, "standard_deviation": {"r²SCAN, whole hole": 0.25, "r²SCAN, half a hole": 0.27, "LAK, whole hole": 0.26}, "least": {"r²SCAN, whole hole": 538.2, "r²SCAN, half a hole": 538.61, "LAK, whole hole": 538.19}, "most": {"r²SCAN, whole hole": 539.19, "r²SCAN, half a hole": 539.57, "LAK, whole hole": 539.18}, "mean_by_the_atom's_neighbours,_or_for_a_hydroxyl's_H_by_its_O's": {"Ga2Zn (6 values)": {"r²SCAN, whole hole": 538.63, "r²SCAN, half a hole": 539.06, "LAK, whole hole": 538.57}, "Ga3 (20 values)": {"r²SCAN, whole hole": 538.65, "r²SCAN, half a hole": 539.08, "LAK, whole hole": 538.61}, "Ga3Zn (5 values)": {"r²SCAN, whole hole": 538.67, "r²SCAN, half a hole": 539.09, "LAK, whole hole": 538.64}}}, "the mean energy of the most changed O within 4 Å at charge 0, in eV": {"values": 32, "how_many_of_those_are_of_a_form_that": {"leaves a lasting rearrangement of the film": 5}, "mean": {"r²SCAN, whole hole": 538.74, "r²SCAN, half a hole": 539.12, "LAK, whole hole": 538.71}, "standard_deviation": {"r²SCAN, whole hole": 0.25, "r²SCAN, half a hole": 0.26, "LAK, whole hole": 0.26}, "least": {"r²SCAN, whole hole": 538.23, "r²SCAN, half a hole": 538.59, "LAK, whole hole": 538.17}, "most": {"r²SCAN, whole hole": 539.2, "r²SCAN, half a hole": 539.56, "LAK, whole hole": 539.17}, "mean_by_the_atom's_neighbours,_or_for_a_hydroxyl's_H_by_its_O's": {"Ga2 (3 values)": {"r²SCAN, whole hole": 538.46, "r²SCAN, half a hole": 538.78, "LAK, whole hole": 538.42}, "Ga2Zn (14 values)": {"r²SCAN, whole hole": 538.72, "r²SCAN, half a hole": 539.1, "LAK, whole hole": 538.67}, "Ga3 (7 values)": {"r²SCAN, whole hole": 538.77, "r²SCAN, half a hole": 539.17, "LAK, whole hole": 538.74}, "Ga3Zn (3 values)": {"r²SCAN, whole hole": 538.89, "r²SCAN, half a hole": 539.24, "LAK, whole hole": 538.88}}}}